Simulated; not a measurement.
{"film": "amorphous In–Ga–Zn oxide (In:Ga:Zn = 2:1:1)", "defect": "an oxygen vacancy", "method": "Plane-wave PAW DFT in VASP 6.6.1, with the potentials In_d, Ga_d_GW, Zn, O and H, at 450 eV, in a periodic amorphous cell of about 72 metal atoms, made self-consistent at the one k-point (¼, ¼, ¼). Each run begins with a rough one in PBEsol, which in a charged cell gives a BRMIX warning, as it starts from neutral atoms. Every run is a single point at a structure that r²SCAN relaxed in our DFT code, in a cell that a learned potential had quenched. A defect's structure is a minimum from a search about one site. It needn't be the lowest there, nor its charge the stable one. The cell has one defect for about 100 O, and a uniform background cancels any charge. Its O are matched to the perfect film's by the least movement, which also names any vacant site, and a distance from the defect is from the nearest of that site and its H. r²SCAN and LAK are meta-GGAs, and HSE06 is a screened hybrid. A quadrupole coupling, as NMR sees it, is C_Q = eQV_zz/h, where V_zz is the largest principal value in size of the electric field gradient at the nucleus, with the atoms at rest and no spin. η is that tensor's asymmetry, from 0 to 1, and near 1 the sign of C_Q means little. Q is 2.85783 for ²H, −25.58 for ¹⁷O, 772 for ¹¹⁵In, 107 for ⁷¹Ga and 122 for ⁶⁷Zn, in mb (Pyykkö, Mol. Phys. 116, 1328, 2018), the last good to 8%. The cores are frozen, so their polarisation is left out. The atoms described are any H, any hydroxyl's O, the nearest metal to any H on metal and, where electrons are trapped, the nearby metal or pair of metals whose spheres gain most s electrons in r²SCAN. Beside an H, those must also match the metals that hold the electrons in our DFT code. If that leaves no O or no metal, the most changed one is added, which is that within 4 Å whose 1s level the defect moves most, up or down. In, Ga and Zn count as bonded to O within 2.65, 2.35 and 2.5 Å, and to H within 2.45, 2.2 and 2.25, and H to O within 1.3.", "film's_making": "The film is modelled by 8 cubic, periodic and stoichiometric cells of 171 atoms, with no surface and no hydrogen of their own. A learned potential cooled each from a melt, at 10 K/ps from 1,900 to 700 K, at no pressure. r²SCAN relaxed the cells to zero pressure, though a cube keeps a shear stress of about 1 GPa, and aged them: it put a vacancy (neutral, and +2) or a proton at each O, or a hydride beside each metal atom, relaxed, undid that and relaxed again, and kept any form that was over 0.04 eV lower with no O–O or metal–metal bond. A wider search can still find lower ones. A sputtered or ALD film isn't made so, and its structure may differ.", "known_errors": "Against PySCF's r²SCAN with all electrons in 11 small molecules, the gradients at In, Ga and Zn were on average 10 to 12% too small with the usual potentials, and 2 to 4% with semicore ones, which free the next s and p shells. With either they were about 4% too small at O, and 3% too large at H. In four cells of amorphous InGaZnO₄, semicore potentials raised In's by 10%, Ga's by 9% and Zn's by 4%. No value here is corrected for that. In five defects' cells with the usual potentials, a cutoff of 600 eV or four k-points moved an element's in r²SCAN by under 1% on average. No larger cell was tried, and no second code has repeated a film.", "lab_check": "Against seven measured couplings of Zn, Ga and O in crystalline oxides and hydroxides, r²SCAN's median miss was 20%, which misses our bar of 15%, LAK's 20% and HSE06's 18%. r²SCAN's were 20 to 26% too small at three Ga, 43% at the one Zn, and up to 17% too large at three O. With semicore potentials, which we tried afterwards, its median miss was 18%. We found none at In or H, or in a film.", "series": "Quadrupole couplings: oxygen vacancies in amorphous In–Ga–Zn oxide (In:Ga:Zn = 2:1:1)", "cell": {"name": "cell 8, site 147", "atoms_with_no_defect": "In36 Ga18 Zn18 O99", "side_Å": 12.94, "film's_density_g/cm³": 6.1}, "charge": "+2", "metals_about_the_vacant_site_in_the_perfect_film": "In2Ga", "atoms_within_4_Å_of_the_defect_or_described_below,_by_their_numbers_in_this_cell,_xyz_in_Å": "the vacant site: 0.00 0.00 0.00; In 28: 0.61 -1.67 0.97; O 110: -0.86 -0.31 1.98; O 115: 2.15 -0.66 -0.16; In 18: 1.35 0.30 -1.86; Ga 45: -2.03 0.83 1.19; O 114: 1.70 2.06 -0.65; O 74: -1.47 2.33 0.16; O 121: -2.75 0.06 -0.38; O 105: -0.48 1.00 -2.57; O 91: -1.35 -2.58 -0.05; O 129: 1.73 -0.29 2.48; In 25: 2.76 1.05 1.02; O 158: 0.80 -1.51 -2.83; In 14: -2.37 1.63 -1.78; O 164: 1.23 -3.18 -0.41; Ga 47: -2.87 -1.77 -0.81; O 161: 1.37 2.44 2.05; In 11: 0.40 3.44 0.29; In 16: 0.40 1.06 3.47; O 168: -1.86 -2.01 -2.57; In 4: -0.15 -3.37 -2.01; O 102: 0.36 -2.96 2.58", "about_this_form": ["The film doesn't go back once this defect is undone, so its changes include a lasting rearrangement."], "nuclei": [{"nucleus": "¹⁷O of atom 110", "is": "the most changed O within 4 Å", "neighbours_(and_how_many_O_each_metal_has)": "Ga at 1.82 Å (4 O), In at 2.25 Å (6 O), In at 2.31 Å (6 O), In at 2.39 Å (6 O)", "from_the_defect_Å": 2.19, "in_the_perfect_film": "Ga at 1.82 Å (5 O), In at 2.15 Å (6 O), In at 2.30 Å (6 O), In at 2.53 Å (6 O)", "moved_from_there_Å": 0.46, "in_the_perfect_film_in_r²SCAN": {"C_Q_MHz": -4.43, "η": 0.72}, "C_Q_MHz": {"r²SCAN": -3.44, "LAK": -3.24, "HSE06": -3.61}, "η": {"r²SCAN": 0.73, "LAK": 0.76, "HSE06": 0.71}}, {"nucleus": "¹¹⁵In of atom 18", "is": "the most changed metal within 4 Å", "neighbours": "O at 2.08, 2.11, 2.12, 2.13 and 2.17 Å; nearest metal Zn at 2.96 Å", "from_the_defect_Å": 2.32, "in_the_perfect_film": "O at 2.07, 2.12, 2.14, 2.17, 2.23 and 2.23 Å; nearest metal Zn at 3.03 Å", "moved_from_there_Å": 0.27, "in_the_perfect_film_in_r²SCAN": {"C_Q_MHz": 132, "η": 0.9}, "C_Q_MHz": {"r²SCAN": 257, "LAK": 254, "HSE06": 271}, "η": {"r²SCAN": 0.63, "LAK": 0.62, "HSE06": 0.64}}], "other_atoms_within_4_Å": {"columns": "the atom (and its neighbours), its distance from the defect in Å, C_Q in MHz in the perfect film in r²SCAN, the same here in r²SCAN, LAK and HSE06, and η here in r²SCAN", "rows": ["In 28 (6 O) 2.03 360 289 285 304 0.62", "O 115 (In4, was In3Ga) 2.25 3.06 -1.11 -1.21 -1.04 0.85", "Ga 45 (4 O, was 5 O) 2.50 -21.6 -16.0 -16.2 -16.7 0.81", "O 114 (In3Zn) 2.75 -2.33 -1.69 -1.47 -1.88 0.78", "O 74 (In3Ga) 2.76 -2.04 -2.61 -2.56 -2.63 0.62", "O 121 (InGa2Zn) 2.78 2.64 2.51 2.30 2.69 0.67", "O 105 (In3, was In4) 2.80 2.85 3.94 3.53 4.25 0.58", "O 91 (In2Ga2) 2.91 -3.05 3.35 3.22 3.44 0.73", "O 129 (In3Ga) 3.04 1.53 1.93 1.81 1.99 0.84", "In 25 (6 O) 3.12 218 -171 -169 -182 0.18", "O 158 (In4) 3.30 1.29 1.89 1.81 1.95 0.82", "In 14 (6 O) 3.38 233 174 173 180 0.83", "O 164 (In3) 3.44 5.38 4.70 4.39 4.94 0.50", "Ga 47 (5 O) 3.46 -16.5 -22.2 -22.4 -23.1 0.61", "O 161 (In3Zn) 3.47 -3.02 -2.89 -2.77 -2.93 0.27", "In 11 (6 O) 3.48 53 95 94 100 0.53", "In 16 (6 O) 3.65 -98 112 112 118 0.43", "O 168 (In3Ga) 3.75 2.00 1.62 1.43 1.80 0.49", "In 4 (6 O) 3.93 -168 -157 -155 -166 0.21", "O 102 (In2Zn) 3.94 4.49 4.16 3.84 4.43 0.50"]}, "run_times": ["r²SCAN ground state, with core levels and field gradients, in VASP, 2 runs (170 to 171 atoms): 891 to 1,074 s each on 16 vCPUs (AMD EPYC, Intel Xeon).", "LAK ground state, with core levels and field gradients, in VASP (170 atoms): 690 s on 16 vCPUs (Intel Xeon).", "HSE06 ground state, with core levels and field gradients, in VASP (170 atoms): 4,720 s on 16 vCPUs (AMD EPYC)."]}